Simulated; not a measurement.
{"formula": "NiSbF5", "space_group": "P-1", "property": "phonon spectrum", "method": {"name": "harmonic phonons by finite displacements in r²SCAN+U", "program": "The DFT code for the forces and phonopy 4.13 for the interpolation, with our own scripts for the force constants and sums", "known_error": "In our tests of r²SCAN on magnetic insulators, mostly with a U, the highest optical frequency at Γ, without any longitudinal shift, was typically 1% from the measured one and at worst 35% (17 crystals), and the entropy, which lacks the spins' part, up to 22% too low (4)."}, "notes": ["The force constants are from frozen waves at 8 distinct wavevectors, on a superlattice that is at least 10 Å across.", "The LO–TO splitting is from Born charges and ε∞ found by perturbation theory with PBEsol+U, on the crystal as relaxed in PBEsol+U, with a U of 6.2 eV on Ni, so the longitudinal modes and the highest frequency are less sure than the rest.", "The optical frequencies at Γ are without the shift of the longitudinal modes.", "The sums over the modes are given whether or not the crystal survives to each temperature, and leave out anharmonicity, thermal expansion and the spins' part.", "An instability between the calculated wavevectors could be missed, as could a weak one to a uniform strain.", "The Debye temperature is that of a Debye spectrum with the same mean frequency, and can lie far from the usual one, which rests on the sound waves.", "The dispersion's lines are in the reciprocal axes of the conventional cell, and run from Γ up to the wave that doubles the primitive cell. A point with * is interpolated, which is least sure for the lowest branches, and can make a real mode imaginary. At ζ = 0 the longitudinal modes have their shift for that direction.", "Wavevectors q are in the reciprocal axes of the conventional cell.", "The values leave out spin–orbit coupling.", "The remaining notes are on the crystal's structure and ground state.", "In our tests on five chlorides and bromides, the gap in r²SCAN with a U was up to 1.5 eV too narrow. We have tested no fluoride, whose gap may be several eV too narrow.", "r²SCAN+U can choose the wrong magnetic order, or give one to a crystal that really has none."], "structure": {"cell": {"a": 5.121, "b": 5.781, "c": 7.293, "alpha": 76.47, "beta": 74.85, "gamma": 72.16}, "sites": [["Ni", "1a", 0, 0, 0], ["Ni", "1f", 0.5, 0, 0.5], ["Sb", "2i", 0.1061, 0.5872, 0.7159], ["F", "2i", 0.15, 0.6465, 0.1202], ["F", "2i", 0.1772, 0.165, 0.1373], ["F", "2i", 0.1977, 0.3227, 0.439], ["F", "2i", 0.2995, 0.9373, 0.7698], ["F", "2i", 0.2646, 0.8059, 0.462]], "relaxed_in": "r²SCAN+U (U = 2.4 eV on Ni)", "starting_structure": "a calculated one from the Alexandria database"}, "values": {"has_imaginary_modes": false, "highest_frequency_cm-1": 562, "optical_frequencies_at_gamma_cm-1": [41, 64, 67, 100, 101, 106, 120, 138, 150, 153, 164, 168, 179, 205, 213, 223, 224, 231, 249, 265, 274, 276, 308, 322, 335, 340, 348, 361, 371, 378, 389, 394, 412, 446, 450, 491, 507, 515, 533], "highest_longitudinal_frequency_at_gamma_cm-1": 562, "frequencies_at_zone_boundary_cm-1": {"q = (0, 0, 1/2)": [29, 41, 53, 64, 68, 70, 88, 97, 106, 109, 125, 146, 165, 170, 180, 202, 206, 222, 225, 227, 249, 254, 259, 268, 274, 298, 309, 347, 350, 351, 366, 372, 387, 390, 397, 414, 450, 464, 512, 513, 544, 549], "q = (1/2, 0, 1/2)": [38, 43, 56, 70, 79, 93, 97, 112, 113, 122, 128, 137, 155, 159, 168, 189, 206, 212, 214, 227, 235, 244, 257, 283, 290, 307, 323, 335, 342, 361, 365, 371, 388, 398, 415, 427, 454, 462, 490, 491, 517, 546], "q = (0, 1/2, 1/2)": [44, 47, 63, 72, 77, 83, 97, 101, 110, 111, 122, 148, 163, 164, 185, 191, 210, 211, 222, 232, 237, 246, 258, 260, 288, 305, 321, 331, 346, 350, 363, 373, 389, 392, 407, 413, 450, 456, 497, 509, 541, 546], "q = (1/2, 0, 0)": [45, 55, 64, 76, 77, 88, 89, 101, 119, 130, 139, 145, 151, 160, 170, 203, 209, 211, 222, 225, 234, 256, 256, 258, 277, 281, 327, 339, 340, 350, 377, 382, 384, 397, 406, 414, 440, 455, 497, 505, 527, 556], "q = (1/2, 1/2, 1/2)": [50, 74, 75, 84, 89, 94, 97, 101, 105, 113, 122, 130, 145, 165, 190, 193, 197, 210, 216, 237, 240, 245, 262, 284, 292, 316, 320, 334, 338, 351, 357, 386, 389, 392, 410, 416, 459, 478, 492, 500, 521, 525], "q = (0, 1/2, 0)": [51, 67, 68, 75, 83, 89, 93, 94, 111, 112, 122, 124, 142, 160, 179, 184, 199, 220, 223, 224, 239, 252, 259, 269, 312, 313, 321, 338, 346, 357, 361, 380, 386, 405, 414, 414, 431, 463, 493, 520, 524, 540], "q = (1/2, 1/2, 0)": [54, 66, 71, 83, 87, 94, 103, 106, 111, 118, 131, 137, 148, 161, 169, 197, 199, 218, 234, 237, 250, 250, 263, 266, 280, 303, 324, 330, 349, 351, 357, 365, 386, 390, 416, 427, 442, 461, 497, 522, 526, 530]}, "dispersion_cm-1": {"(ζ, 0, 0)": {"ζ = 0": [0, 0, 0, 41, 64, 70, 101, 104, 106, 124, 148, 150, 153, 168, 168, 179, 207, 213, 223, 228, 231, 249, 273, 274, 275, 309, 322, 335, 348, 357, 362, 371, 380, 389, 410, 423, 449, 450, 503, 507, 533, 555], "ζ = 1/4*": [24, 41, 54, 59, 70, 73, 96, 102, 114, 126, 143, 149, 157, 160, 173, 188, 206, 211, 221, 228, 233, 253, 259, 269, 278, 296, 326, 336, 349, 350, 369, 377, 381, 393, 409, 419, 444, 452, 497, 510, 528, 557], "ζ = 1/2": [45, 55, 64, 76, 77, 88, 89, 101, 119, 130, 139, 145, 151, 160, 170, 203, 209, 211, 222, 225, 234, 256, 256, 258, 277, 281, 327, 339, 340, 350, 377, 382, 384, 397, 406, 414, 440, 455, 497, 505, 527, 556]}, "(0, ζ, 0)": {"ζ = 0": [0, 0, 0, 41, 64, 83, 101, 106, 109, 125, 140, 151, 153, 168, 175, 179, 206, 215, 223, 224, 237, 249, 265, 274, 298, 322, 323, 335, 348, 349, 371, 374, 389, 391, 403, 435, 450, 455, 492, 507, 533, 543], "ζ = 1/4*": [33, 37, 50, 62, 70, 83, 98, 103, 106, 120, 135, 139, 151, 164, 178, 179, 202, 213, 221, 226, 246, 248, 262, 283, 294, 314, 321, 340, 346, 358, 364, 377, 386, 402, 403, 426, 442, 459, 492, 513, 529, 542], "ζ = 1/2": [51, 67, 68, 75, 83, 89, 93, 94, 111, 112, 122, 124, 142, 160, 179, 184, 199, 220, 223, 224, 239, 252, 259, 269, 312, 313, 321, 338, 346, 357, 361, 380, 386, 405, 414, 414, 431, 463, 493, 520, 524, 540]}, "(0, 0, ζ)": {"ζ = 0": [0, 0, 0, 41, 64, 74, 101, 104, 106, 123, 139, 153, 162, 164, 168, 179, 209, 215, 223, 230, 243, 249, 269, 274, 276, 311, 322, 335, 348, 351, 371, 378, 382, 389, 405, 414, 450, 468, 507, 515, 533, 548], "ζ = 1/4*": [23, 28, 39, 50, 70, 72, 89, 102, 105, 118, 133, 148, 164, 166, 178, 186, 208, 216, 224, 234, 242, 251, 266, 270, 287, 293, 318, 340, 348, 353, 371, 374, 382, 391, 401, 414, 450, 466, 510, 514, 538, 549], "ζ = 1/2": [29, 41, 53, 64, 68, 70, 88, 97, 106, 109, 125, 146, 165, 170, 180, 202, 206, 222, 225, 227, 249, 254, 259, 268, 274, 298, 309, 347, 350, 351, 366, 372, 387, 390, 397, 414, 450, 464, 512, 513, 544, 549]}}, "density_of_states": {"bin_width_cm-1": 40, "percent_of_modes": [2, 9, 12, 8, 7, 11, 9, 6, 8, 9, 5, 4, 5, 4, 0]}, "mean_frequency_cm-1": 260, "mean_frequency_by_element_cm-1": {"Ni": 230, "Sb": 149, "F": 289}, "debye_temperature_of_the_mean_frequency_K": 500, "widest_gap_cm-1": 0, "zero_point_energy_meV_per_atom": 48.4, "vibrational_free_energy_meV_per_atom": {"50 K": 48, "100 K": 45, "200 K": 31, "298 K": 8, "600 K": -101, "1000 K": -304}, "vibrational_entropy_J_per_K_mol_atoms": {"50 K": 2.8, "100 K": 8.2, "200 K": 18.3, "298 K": 26.3, "600 K": 42.3, "1000 K": 54.7}, "isochoric_heat_capacity_J_per_K_mol_atoms": {"50 K": 5.0, "100 K": 10.9, "200 K": 18.3, "298 K": 21.3, "600 K": 23.9, "1000 K": 24.6}, "isochoric_specific_heat_at_298_K_J_per_g_K": 0.542, "mean_on_site_force_constant_N_per_m": {"Ni": 230, "Sb": 281, "F": 115}, "rms_displacement_along_one_axis_at_298_K_Å": {"Ni": 0.098, "Sb": 0.114, "F": 0.135}, "rms_displacement_along_one_axis_at_0_K_Å": {"Ni": 0.043, "Sb": 0.041, "F": 0.067}, "rms_displacement_by_axis_at_298_K_Å": {"Ni": {"a": 0.104, "b": 0.094, "c": 0.098}, "Sb": {"a": 0.112, "b": 0.135, "c": 0.11}, "F": {"a": 0.133, "b": 0.141, "c": 0.135}}}, "ground_state": {"method": "r²SCAN+U", "program": "dft", "energy_above_hull_meV_per_atom": 85, "magnetic_order": "antiferromagnetic"}, "notes_on_the_results": {"notes": ["The zone's boundary is listed only where a wave doubles the cell. The softest mode there has 74% of its kinetic energy on Sb and 24% on F.", "The spectrum has no gap wider than 6 cm⁻¹.", "The forces are those of its calculated antiferromagnetic order at 0 K."]}, "run_times": {"this_property": ["r²SCAN+U single point, 207 runs (spin-polarised): from 23 s to 51 s (both of those: 28 atoms, 32 k-points) on 16 vCPUs (AMD EPYC), summing to 1.9 h.", "PBEsol+U single point, 2 runs (28 atoms, spin-polarised): 11 s (36 k-points) and 25 s (120 k-points) on 16 vCPUs (AMD EPYC).", "PBEsol+U relaxation (28 atoms, 36 k-points, spin-polarised, 9 steps): 27 s on 16 vCPUs (AMD EPYC).", "PBEsol+U single point with band energies, 2 runs (28 atoms, 120 k-points, spin-polarised): 31 s (bands at 22 k-points) and 42 s (bands at 116 k-points) on 16 vCPUs (AMD EPYC).", "PBEsol+U DFPT permittivity and Born charges with their ground state (28 atoms, 36 k-points, further k-points of its own for the field's response, spin-polarised): 99 s on 16 vCPUs (AMD EPYC).", "phonopy, phonon spectrum and thermal properties from given force constants (14 atoms): 6 s on 4 vCPUs (AMD EPYC).", "phonopy, phonon density of states from given force constants (14 atoms): 4 s on 4 vCPUs (AMD EPYC).", "phonopy, phonon dispersion from given force constants (14 atoms): 2 s on 4 vCPUs (AMD EPYC).", "Together these used 32 vCPU-hours."]}}